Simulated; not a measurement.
{"formula": "LiCuPuSe3", "space_group": "Cmcm", "property": "orbital make-up of the electronic states", "method": {"name": "r²SCAN, with Löwdin's projections of the states", "program": "our DFT code", "known_error": "In our tests on 61 crystals, our DFT code and VASP agreed within 0.05 eV on a centre and 1 point on a share nine times in ten, but another choice of orbitals often changes a share by 10 to 60% of itself, and typically moves a centre by 0.1 eV, or by 0.3 for an early metal's d and 0.7 for a metal's p."}, "notes": ["Our DFT code projects the states on free atoms' orbitals, made orthogonal by Löwdin's method, and our own script averages over energy, so counts and shares are approximate.", "A shell's centre is the mean energy of the middle 80% of its filled states, over all its element's atoms, and its marks are the means around their 10% and 90% points. Its count includes its share of the bonds, so a formally empty shell has one too.", "Energies are from the valence-band top, and states are counted down to −12 eV, or −17 for Pu 6d and Se 4p. A shell may have gaps between its marks, so its centre is a mean and needn't be a level. Weight in a distant band can pull a mark far out, and the centre too.", "In reality the 5f states of Pu are much changed by spin–orbit coupling and by correlation, which are left out, so their figures are only a rough guide.", "The shares of the highest filled and the lowest empty state are means over any states that are degenerate with them. Those within 0.3 eV can differ, since a flatter band nearby can outweigh that state.", "The rest of the states lies in shells that aren't named, such as most elements' outer s, or in no orbital, as between the atoms. Most metals' empty p shells aren't projected on, so their neighbours' counts and shares take in part of that weight.", "The d shell of Pu is wide enough to take in part of the neighbours' states, so its weight in the filled states can be too high.", "These states are calculated without spin–orbit coupling, which would split Se 4p.", "The remaining notes are on the crystal's structure and ground state.", "A partly filled 5f shell has several states in r²SCAN, and a calculation can end in one that is up to 0.1 eV per atom above the lowest, with another gap and another ranking of the magnetic orders.", "r²SCAN puts the filled 5f levels of plutonium too high and the empty ones too low, so the real gap may be much wider than r²SCAN's.", "r²SCAN can choose the wrong magnetic order, or give one to a crystal that really has none."], "caution": "The crystal's structure or ground state is in some doubt; see the notes after the results.", "values": {"filled_shells": {"Cu 3d": {"electrons_per_atom": 9.6, "centre_eV": -2.25, "lower_mark_eV": -3.5, "upper_mark_eV": -0.8}, "Pu 6d": {"electrons_per_atom": 2.5, "centre_eV": null, "lower_mark_eV": null, "upper_mark_eV": -1.0}, "Pu 5f": {"electrons_per_atom": 5.1, "centre_eV": -1.38, "lower_mark_eV": -2.4, "upper_mark_eV": -0.4}, "Se 4p": {"electrons_per_atom": 4.6, "centre_eV": -2.55, "lower_mark_eV": -4.2, "upper_mark_eV": -0.7}}, "shares_within_0.3_eV_of_the_valence_band_top_percent": {"Pu 5f": 50, "Se 4p": 31, "Cu 3d": 15, "Pu 6d": 3, "the rest": 2}, "shares_within_0.3_eV_of_the_conduction_band_bottom_percent": {"Pu 5f": 83, "Se 4p": 11, "Cu 3d": 3, "Pu 6d": 2, "the rest": 2}, "shares_of_the_highest_filled_state_percent": {"Pu 5f": 77, "Se 4p": 13, "Cu 3d": 9, "the rest": 1}, "shares_of_the_lowest_empty_state_percent": {"Pu 5f": 98, "the rest": 1}}, "structure": {"cell": {"a": 4.007, "b": 12.897, "c": 10.666}, "sites": [["Li", "4c", 0, 0.2243, 0.25], ["Cu", "4c", 0, 0.5221, 0.25], ["Pu", "4a", 0, 0, 0], ["Se", "4c", 0, 0.912, 0.25], ["Se", "8f", 0, 0.3597, 0.5765]], "relaxed_in": "r²SCAN", "starting_structure": "a calculated one from the Open Quantum Materials Database"}, "ground_state": {"method": "r²SCAN", "program": "our DFT code", "energy_above_hull_meV_per_atom": 22, "magnetic_order": "antiferromagnetic"}, "notes_on_the_results": {"notes": ["Part of Pu 6d lies far down, among the s bands, which pull its lower mark down to −12.7 eV, and can pull its centre too, which comes out at −4.37 eV, so neither is given as a value.", "The remaining notes are on the crystal's structure and ground state.", "The ground state's moments on plutonium are the spins alone, without the orbital moments that spin–orbit coupling brings. The real moments on plutonium, and their order, may be quite different, or they may vanish.", "The ground state's band edges weren't searched for again with spin–orbit coupling, so its gap with that may be too wide."]}, "run_times": {"this_property": ["Our DFT code, r²SCAN single point with density of states (24 atoms, 63 k-points, 420-point k-mesh for the density of states, spin-polarised): 2.6 min on 16 vCPUs (Intel Xeon)."]}}